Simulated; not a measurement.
{"formula": "HfCo", "space_group": "Pm-3m", "property": "vacancy", "of": {"defect": "Co vacancy", "charge": 0}, "method": {"name": "r²SCAN supercell, relaxed in a fixed cell", "program": "dft", "known_error": "In 25 pure metals the vacancy's energy was 0.3 eV from the measured one on average and up to 1.1 eV off; no alloy or metallic compound was checked, and of magnetic compounds only two oxides, whose O vacancies were 0.3 and 0.9 eV too high."}, "notes": ["It is in a ferromagnetic supercell of 54 atoms that repeats every 9.5 Å.", "In the compound the chemical potential of Co is at most its element's, and wherever it is lower, the vacancy costs less by as much.", "The values leave out spin–orbit coupling.", "The remaining notes are on the crystal's structure and ground state.", "r²SCAN can give a metal moments that are too large, or that the real one lacks, and can choose the wrong order."], "structure": {"cell": {"a": 3.169}, "sites": [["Hf", "1a", 0, 0, 0], ["Co", "1b", 0.5, 0.5, 0.5]], "relaxed_in": "r²SCAN", "starting_structure": "a measured one from the Crystallography Open Database"}, "values": {"formation_energy_with_its_atom_put_in_its_element_eV": 1.95, "the_same_with_no_atom_moved_eV": 2.07, "element_as": "ferromagnetic fcc Co (space group Fm-3m, lower in r²SCAN than its usual form)", "change_of_net_moment_muB": -2.6}, "ground_state": {"method": "r²SCAN", "program": "dft", "energy_above_hull_meV_per_atom": 0, "magnetic_order": "ferromagnetic"}, "notes_on_the_results": {"notes": ["Relaxing moves the nearest atoms: 8 Hf by 0.05 Å inwards; 6 Co by 0.03 Å outwards.", "A learned potential (PET-OMat) gave DFT its first guess, and found no other low minimum by pushing the atoms around this vacancy."]}, "run_times": {"this_property": ["The learned potential PET-OMat, relaxations of a supercell with a vacancy (53 atoms, 1 defect position): 23 s on 16 vCPUs (AMD EPYC).", "r²SCAN relaxation in a fixed cell, 2 runs (3×3×3 k-mesh, spin-polarised, 3 steps): 40 s (53 atoms) and 43 s (54 atoms) on 16 vCPUs (AMD EPYC).", "r²SCAN single point, 2 runs (2 atoms, spin-polarised): 5 s (9×9×9 k-mesh) and 11 s (6,912 k-points) on 4 vCPUs (AMD EPYC).", "r²SCAN single point, 2 runs (53 atoms, spin-polarised): 36 s (3×3×3 k-mesh) and 2.3 min (256 k-points) on 16 vCPUs (AMD EPYC).", "Together these used 76 vCPU-minutes.", "Its runs, timed or not, include those on the perfect crystal, but not any shared ones behind its element's energy."]}}